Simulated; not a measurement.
{"formula": "CaZn2Ti2O7", "space_group": "Imm2", "property": "effective masses", "method": {"name": "r²SCAN without spin–orbit coupling or phonons, as the bare bands' conductivity masses, averaged over each edge's carriers at 300 K", "program": "The DFT code and BoltzTraP2 26.3.1"}, "notes": ["A carrier's mass is the harmonic mean over directions.", "The distance to the next band is the least at one k-point, among the states within 0.1 eV of the edge.", "Coordinates of k are in the reciprocal axes of the conventional cell.", "The remaining notes are on the crystal's structure and ground state.", "In a wide-gap oxide of Ti, V, Nb, Ta, Mo or W, the gap in r²SCAN is typically 0 to 15% below the measured edge of absorption, by our tests."], "caution": "Some of these results are doubtful; see the notes after them.", "structure": {"cell": {"a": 3.569, "b": 16.103, "c": 4.915}, "sites": [["Ca", "2a", 0, 0, 0], ["Zn", "4d", 0, 0.2799, 0.4422], ["Ti", "4d", 0, 0.389, 0.939], ["O", "2b", 0, 0.5, 0.8087], ["O", "4d", 0, 0.1166, 0.3151], ["O", "4d", 0, 0.2665, 0.8498], ["O", "4d", 0, 0.3985, 0.3032]], "relaxed_in": "r²SCAN", "starting_structure": "a calculated one from the Alexandria database"}, "values": {"electron_mass_mₑ": 3.8, "electron_masses_by_direction_mₑ": {"along a": 1.6, "along b": 9.2, "along c": 35}, "electron_density_of_states_mass_mₑ": 7.8, "effective_density_of_conduction_states_at_300_K_per_cm3": 5.5e+20, "conduction_bottom_at": "zone-boundary point k = (0, 1, 0)", "distance_to_the_next_conduction_band_eV": 0.44, "hole_mass_mₑ": 5.3, "hole_masses_by_direction_mₑ": {"along a": 2.1, "along b": 18, "along c": 32}, "hole_density_of_states_mass_mₑ": 7.8, "effective_density_of_valence_states_at_300_K_per_cm3": 5.4e+20, "valence_top_at": "zone-boundary point k = (0.5, 0.5, 0.5)", "distance_to_the_next_valence_band_eV": 0.51}, "ground_state": {"method": "r²SCAN", "program": "dft", "energy_above_hull_meV_per_atom": 58, "magnetic_order": "none"}, "notes_on_the_results": {"on_the_method": {"known_error": "We have no test on bands as narrow as its electrons' and holes', whose masses depend strongly on the functional, and whose real carriers often hop as small polarons."}}, "run_times": {"this_property": ["r²SCAN single point with band energies, 2 runs (12 atoms, 80 k-points): 9 s (bands at 1 k-point) and 22 s (bands at 76 k-points) on 4 vCPUs (AMD EPYC).", "r²SCAN single point with band energies, 4 runs (12 atoms, 80 k-points): from 17 s (bands at 252 k-points) to 28 s (bands at 320 k-points) on 16 vCPUs (AMD EPYC), summing to 84 s.", "BoltzTraP2, band interpolation and Boltzmann transport (12 atoms, 2 bands, 572 irreducible k-points): 7 s on 4 vCPUs (AMD EPYC).", "Together these used 25 vCPU-minutes."]}}